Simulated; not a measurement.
{"formula": "Rb2HgCdBr6", "space_group": "C2/m", "property": "relaxed structure and formation energy", "method": {"name": "r²SCAN+rVV10", "program": "dft"}, "notes": ["A learned potential took the relaxation's first steps, and DFT finished it. No distortion of lower symmetry was looked for, except any that an order of spins or orbitals brings, so the crystal may be unstable against one.", "The values with spin–orbit coupling rest on a further run, with no atom moved. All the others leave it out.", "The hull is built from a list of measured and predicted phases of these elements, in the same method. Most of those were relaxed by a learned potential and then loosely by DFT, which in a few left the potential's cell as it was.", "A label such as Br1 counts that element's sites, in the structure's order.", "The formation energy is relative to bcc Rb, solid Hg, hcp Cd and solid Br₂.", "Our list of phases has no other structure of this formula, so none was compared.", "The gap of a halide in r²SCAN+rVV10 is typically 25 to 35% too narrow, by our tests."], "structure": {"cell": {"a": 10.504, "b": 11.453, "c": 7.41, "beta": 133.19}, "sites": [["Rb", "4g", 0, 0.2511, 0], ["Hg", "2c", 0, 0, 0.5], ["Cd", "2d", 0, 0.5, 0.5], ["Br", "4h", 0, 0.2591, 0.5], ["Br", "4i", 0.1752, 0, 0.3658], ["Br", "4i", 0.3179, 0, 0.0118]], "relaxed_in": "r²SCAN+rVV10", "before_relaxation": {"source": "a calculated one from the Alexandria database", "space_group": "P-1", "cell": {"a": 7.377, "b": 7.781, "c": 8.172, "alpha": 94.3, "beta": 115.47, "gamma": 115.82}, "sites": [["Rb", "2i", 0.4728, 0.2218, 0.7122], ["Hg", "1a", 0, 0, 0], ["Cd", "1g", 0, 0.5, 0.5], ["Br", "2i", 0.034, 0.7791, 0.3107], ["Br", "2i", 0.1357, 0.8104, 0.8597], ["Br", "2i", 0.4734, 0.6721, 0.6898]]}}, "values": {"formation_energy_eV_per_atom": -1.273, "energy_above_hull_meV_per_atom": 36, "cohesive_energy_eV_per_atom": 2.54, "band_gap_eV": 1.25, "gap_is_direct": false, "least_direct_gap_eV": 1.35, "density_g_per_cm3": 4.92, "volume_Å3_per_atom": 32.5, "magnetic_order": "none", "formation_energy_with_spin_orbit_eV_per_atom": -1.268, "band_gap_with_spin_orbit_eV": 1.23, "least_direct_gap_with_spin_orbit_eV": 1.32, "dimensions_of_bonding": 3, "is_polar": false, "nearest_neighbours_Å": {"Hg–Br": 2.62, "Cd–Br": 2.7, "Rb–Br": 3.47}, "neighbours": {"Rb": "8 Br at 3.47 to 3.83 Å [4 more Br at 4.36 to 4.46 Å]", "Hg": "6 Br (2 at 2.62, 2 at 2.86 and 2 at 2.97 Å) [HgBr₆ octahedron, uneven bonds]", "Cd": "6 Br (2 at 2.70, 2 at 2.76 and 2 at 2.83 Å) [CdBr₆ octahedron]", "Br1": "1 Cd at 2.76 Å, 1 Hg at 2.97 Å (Cd–Br–Hg 180°) and 4 Rb (2 at 3.71 and 2 at 3.83 Å)", "Br2": "1 Hg at 2.62 Å, 1 Cd at 2.83 Å (Hg–Br–Cd 149°) and 2 Rb at 3.49 Å", "Br3": "1 Cd at 2.70 Å, 1 Hg at 2.86 Å (Cd–Br–Hg 153°) and 2 Rb at 3.47 Å"}, "lowest_mixture_of_other_formulas": [{"formula": "RbCdBr3", "space_group": "Pnma", "share_of_atoms": 0.5, "formation_energy_eV_per_atom": -1.463, "structure_is_from": "the Materials Project"}, {"formula": "RbHgBr3", "space_group": "Pnma", "share_of_atoms": 0.5, "formation_energy_eV_per_atom": -1.157, "structure_is_by_analogy": true}], "energy_above_that_mixture_meV_per_atom": 36}, "notes_on_the_results": {"notes": ["The crystal's relaxation began in space group P-1 with 10 atoms in the primitive cell, and ended within 0.03 Å of the higher symmetry of space group C2/m.", "Through its 6 Br, Hg shares corners with 6 Cd. Through its 6 Br, Cd shares corners with 6 Hg. That count leaves out Rb.", "No moments survive from a start with parallel spins.", "The band gap is indirect, from the zone-boundary point k = (0, 0, 0.5) to Γ. The least direct gap lies at Γ. Here k is in the reciprocal axes of the conventional cell."], "on_the_method": {"known_error": "On compounds with a large volume per atom in our tests, it missed measured formation enthalpies by 0.06 eV per atom and volumes by 1.7% on average. Its competing phases and elements may have used any of our builds. Put on one zero, their energies agreed within 0.13 meV per atom in nine of ten, but about one magnetic run in fifty ended in another state."}}, "run_times": {"relaxation_and_ground_state": ["The learned potential PET-MAD, first guess at the structure, which DFT may not use (10 atoms): 9 s on 4 vCPUs (AMD EPYC).", "r²SCAN+rVV10 single point, 2 runs (10 atoms, 3×3×3 k-mesh): 14 s and 25 s (spin-polarised) on 4 vCPUs (Intel Xeon).", "r²SCAN+rVV10 relaxation, 3 runs (10 atoms): from 10 s (3×3×3 k-mesh, 6 steps) to 16 s (3×3×3 k-mesh, 9 steps) on 16 vCPUs (Intel Xeon), summing to 40 s.", "r²SCAN+rVV10 single point with band energies, 2 runs (10 atoms, 3×3×3 k-mesh): 7 s (bands at 36 k-points) and 12 s (bands at 155 k-points) on 16 vCPUs (Intel Xeon).", "r²SCAN+rVV10+SOC single point with band energies (10 atoms, 3×3×3 k-mesh, bands at 12 k-points): 15 s on 16 vCPUs (Intel Xeon).", "Together these used 23 vCPU-minutes."]}}